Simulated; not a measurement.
{"formula": "YPO4", "space_group": "I4_1/amd", "property": "the optical frequencies, with the atoms that move in each", "method": {"name": "lattice dynamics at Γ, starting from the crystal as relaxed in LDA", "program": "our DFT code", "run_in": "LDA", "as_run": ["Our DFT code calculated the vibrations at Γ by perturbation theory in LDA, for the relaxed crystal."], "in_general": "The harmonic frequencies at the zone centre of the primitive cell are calculated in the ground state's own method and magnetic order, for a metal or an insulator. They leave out the longitudinal shift, anharmonicity and the rest of the zone, so they can't show that a crystal is stable. Against 15 or more crystals' measurements, r²SCAN's and HSE06's highest frequency was typically 2 or 3% off, more if soft. Our DFT code gives the force constants, or VASP the forces on displaced atoms, from which our own scripts take them. The scripts impose the crystal's symmetry and the acoustic sum rule, and find the modes."}, "notes": ["Our DFT code calculated the vibrations at Γ by perturbation theory in LDA, for the relaxed crystal."], "values": {"lowest_optical_vibration_at_Γ_in_cm⁻¹": 105, "highest_vibration_at_Γ_without_the_longitudinal_shift_in_cm⁻¹": 1062}, "structure": {"origin_choice": 2, "cell": {"a": 6.812, "c": 5.961}, "sites": [["Y", "4a", 0, 0.75, 0.125], ["P", "4b", 0, 0.25, 0.375], ["O", "16h", 0, 0.0738, 0.2139]], "relaxed_in": "LDA", "starting_structure": "a measured one from the Crystallography Open Database"}, "notes_on_the_results": {"notes": ["Optical vibrations at Γ in cm⁻¹, each with the element that has the largest share of its kinetic energy: 105 (100% O), 149 (×2, 55% O), 187 (81% Y), 209 (×2, 58% Y), 222 (100% O), 231 (×2, 46% O), 307 (×2, 67% O), 311 (49% Y), 313 (100% O), 315 (58% O), 339 (×2, 89% O), 397 (100% O), 472 (100% O), 498 (×2, 70% O), 543 (100% O), 557 (×2, 76% O), 618 (64% O), 636 (70% O), 981 (100% O), 990 (×2, 60% O), 993 (100% O), 1020 (×2, 60% O), 1061 (55% O), 1062 (60% O). In a polar crystal these are the transverse frequencies.", "Each element's frequency in cm⁻¹, if one of its atoms moved in every primitive cell, all in step, with the other atoms held, as a root mean square over sites and directions: Y 216, P 729 and O 592. The root mean square of all the frequencies at Γ, with the three acoustic ones as zero, is 574 cm⁻¹."]}, "run_times": {"this_calculation": ["Our DFT code, LDA DFPT Γ-point phonons with their ground state (12 atoms, 4×4×4 k-mesh): 22 s on 4 vCPUs (Intel Xeon)."]}}